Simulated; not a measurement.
{"formula": "HgZn2Te3", "space_group": "Cc", "property": "Seebeck coefficient against doping and temperature", "of": {"carriers": "electrons"}, "method": {"name": "Boltzmann equation at a constant relaxation time, on HSE06's bands with spin–orbit coupling, as our own script fitted them to its levels and r²SCAN's", "program": "The DFT code and BoltzTraP2 26.3.1", "known_error": "In our tests on 16 doped crystals with gaps under 1 eV in r²SCAN, it missed 66 measured coefficients by 20 μV/K in the median, and nine in ten by under 70."}, "notes": ["BoltzTraP2 interpolated the bands from 262 k-points that symmetry leaves distinct, and misses further points near the edges by about 1 meV.", "Each mass is that of one parabolic band with as many electrons and the same conductivity or Seebeck coefficient.", "The values without an axis are for grains of all orientations side by side. In so low a symmetry the axes are the conductivity's principal ones, which are found anew at each doping and temperature.", "While one sign of carrier conducts, the coefficient depends on how the relaxation time changes with energy, and not on its length. The second set of values has scattering in proportion to the density of states, which in doped crystals missed measurements by more, nearly always falling short, and sometimes had the wrong sign.", "Doping only moves the Fermi level in the static crystal's bands, which is crude at 10²¹ per cm³. Phonon drag and polarons are left out, and whether the crystal can be so doped or so heated isn't calculated.", "The remaining notes are on the crystal's structure and ground state.", "Without spin–orbit coupling, a narrow gap in r²SCAN+rVV10 of a compound of Sb, Te, Hg or Tl can be too wide as well as too narrow.", "With spin–orbit coupling a gap in r²SCAN+rVV10 is usually too narrow, so it needn't be nearer the real one than the gap without."], "caution": "Some of these results are doubtful; see the notes after them.", "structure": {"cell": {"a": 7.609, "b": 13.22, "c": 7.603, "beta": 109.23}, "sites": [["Hg", "4a", 0, 0.0868, 0], ["Zn", "4a", 0.0021, 0.2538, 0.5027], ["Zn", "4a", 0.0018, 0.417, 0.0013], ["Te", "4a", 0.1088, 0.418, 0.3689], ["Te", "4a", 0.1344, 0.2604, 0.871], ["Te", "4a", 0.1372, 0.0925, 0.3911]], "relaxed_in": "r²SCAN+rVV10", "starting_structure": "a calculated one from the Alexandria database"}, "values": {"net_doping_per_cm3": [1e+18, 1e+19, 1e+20, 1e+21], "seebeck_coefficient_microvolt_per_K": {"300 K": [-191, -60, null, null], "600 K": [-278, -113, null, null], "900 K": [-339, -164, -102, null]}, "seebeck_coefficient_with_scattering_by_density_of_states_microvolt_per_K": {"300 K": [-142, -27, null, null], "600 K": [-220, -61, null, null], "900 K": [-270, -94, 16, null]}, "seebeck_coefficient_by_axis_microvolt_per_K": {"best conducting": {"300 K": [-191, -60, null, null], "600 K": [-278, -114, null, null], "900 K": [-340, -166, -112, null]}, "second": {"300 K": [-191, -60, null, null], "600 K": [-278, -114, null, null], "900 K": [-339, -164, -101, null]}, "third": {"300 K": [-190, -59, null, null], "600 K": [-278, -113, null, null], "900 K": [-337, -162, -92, null]}}, "conductivity_over_relaxation_time_1e18_per_ohm_m_s": {"300 K": [0.29, 2.5, null, null], "600 K": [0.27, 2.3, null, null], "900 K": [0.24, 2.1, 13, null]}, "conductivity_over_relaxation_time_by_axis_1e18_per_ohm_m_s": {"best conducting": {"300 K": [0.3, 2.6, null, null], "600 K": [0.28, 2.4, null, null], "900 K": [0.25, 2.2, 14, null]}, "second": {"300 K": [0.3, 2.5, null, null], "600 K": [0.27, 2.4, null, null], "900 K": [0.24, 2.2, 13, null]}, "third": {"300 K": [0.28, 2.4, null, null], "600 K": [0.26, 2.2, null, null], "900 K": [0.23, 2.0, 12, null]}}, "undoped_seebeck_coefficient_microvolt_per_K": {"600 K": -630, "900 K": -404}, "undoped_seebeck_coefficient_with_scattering_by_density_of_states_microvolt_per_K": {"600 K": -955, "900 K": -636}, "undoped_seebeck_coefficient_by_axis_microvolt_per_K": {"best conducting": {"600 K": -629, "900 K": -406}, "second": {"600 K": -647, "900 K": -416}, "third": {"600 K": -612, "900 K": -389}}, "undoped_conductivity_over_relaxation_time_1e18_per_ohm_m_s": {"600 K": 4.5e-05, "900 K": 0.0033}, "undoped_conductivity_over_relaxation_time_by_axis_1e18_per_ohm_m_s": {"best conducting": {"600 K": 4.7e-05, "900 K": 0.0035}, "second": {"600 K": 4.5e-05, "900 K": 0.0033}, "third": {"600 K": 4.4e-05, "900 K": 0.0032}}, "undoped_carriers_of_each_sign_per_cm3": {"600 K": 140000000000000.0, "900 K": 1.1e+16}, "fermi_level_above_the_conduction_band_bottom_eV": {"300 K": [0.02, 0.17, null, null], "600 K": [-0.03, 0.15, null, null], "900 K": [-0.1, 0.12, 0.48, null]}, "conductivity_mass_in_electron_masses": {"300 K": [0.096, 0.11, null, null], "600 K": [0.11, 0.12, null, null], "900 K": [0.12, 0.13, 0.22, null]}, "seebeck_mass_in_electron_masses": {"300 K": [0.088, 0.094, null, null], "600 K": [0.092, 0.097, null, null], "900 K": [0.099, 0.11, 0.27, null]}, "highest_power_factor_over_relaxation_time_1e10_W_per_m_K2_s": {"300 K": 1.2, "600 K": 4.1, "900 K": 14}, "doping_at_that_power_factor_per_cm3": {"300 K": 2e+18, "600 K": 8e+19, "900 K": 1e+20}, "seebeck_coefficient_at_that_power_factor_microvolt_per_K": {"300 K": -132, "600 K": -58, "900 K": -103}, "with_a_coefficient_of_at_least_100_microvolt_per_K": {"highest_power_factor_over_relaxation_time_1e10_W_per_m_K2_s": {"600 K": 3.1}, "doping_at_that_power_factor_per_cm3": {"600 K": 7e+18}, "seebeck_coefficient_at_that_power_factor_microvolt_per_K": {"600 K": -138}}, "gap_of_these_bands_eV": 1.14}, "ground_state": {"method": "r²SCAN+rVV10", "program": "dft", "energy_above_hull_meV_per_atom": 4, "magnetic_order": "none"}, "notes_on_the_results": {"notes": ["The bands are r²SCAN's, corrected by a fit to HSE06's own levels at 38 k-points. Near the edges the fit misses a point that is left out of it by about 2 meV, on average.", "The bands have a gap of 1.14 eV, against a gap of 0.74 eV in r²SCAN with spin–orbit coupling.", "Within 0.3 eV of their bottom, the conduction bands have minima at Γ (one valley).", "The undoped values hang on the gap, and the coefficient above all on the assumption that electrons and holes have the same relaxation time. At 600 and 900 K they hold only for a perfect crystal, since a real one's defects can outnumber so few carriers. At 600 K the coefficient can be tens of μV/K off, since the sums count no state over 18 kT from the Fermi level. At 300 K the gap is too wide for the sums to give them.", "A null Seebeck coefficient at one doping is where the Fermi level would lie over 0.5 eV beyond the gap, which wasn't calculated.", "The highest power factor is sought among the dopings of 10¹⁷ to 10²¹ per cm³ that give the coefficient the carriers' own sign, and leave the Fermi level within 0.5 eV of the gap. At 600 and 900 K it is still rising at one of those limits. At 600 K its coefficient is under 100 μV/K in size, so the carriers' own conduction of heat would leave a poor thermoelectric."]}, "run_times": {"this_property": ["r²SCAN single point, 2 runs (12 atoms): 9 s (3×3×3 k-mesh) and 48 s (5×5×5 k-mesh) on 4 vCPUs.", "r²SCAN single point with band energies (12 atoms, 4×4×4 k-mesh, bands at 94 k-points): 43 s on 4 vCPUs (Intel Xeon 6975P-C).", "r²SCAN single point with band energies (12 atoms, 4×4×4 k-mesh, bands at 5 k-points): 3 s on one H100 GPU.", "r²SCAN+SOC single point with band energies, 8 runs (12 atoms, 60 k-points): from 24 s (bands at 12 k-points) to 94 s (bands at 61 k-points) on 16 vCPUs (AMD EPYC), summing to 7.0 min.", "Gaussian-process model of a hybrid's correction to the bands, 3 runs: 1 to 2 s each on 4 vCPUs (AMD EPYC), summing to 5 s.", "HSE06+SOC single point with band energies, 5 runs (12 atoms, 18 k-points, bands at 6 k-points, light settings): 2.0 to 3.2 min each on 32 vCPUs (AMD EPYC), summing to 14 min.", "BoltzTraP2, band interpolation and Boltzmann transport (12 atoms, 12 bands, 262 irreducible k-points): 21 s on 4 vCPUs (AMD EPYC).", "BoltzTraP2, band interpolation and search for valleys (12 atoms, 12 bands, 262 irreducible k-points): 15 s on 4 vCPUs (AMD EPYC).", "Together these used 9.5 vCPU-hours and 3 s of an H100."]}}